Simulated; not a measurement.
{"formula": "La3Zn2In", "space_group": "P4/mmm", "property": "electric field gradients and quadrupole couplings", "method": {"name": "r²SCAN", "program": "dft", "known_error": "In our tests on 74 crystals, none a known magnet or with a U, 83 quadrupole couplings lay typically 10% from the measured ones, but small ones can be far off, and in four salts with nearly degenerate d orbitals Fe's Mössbauer splittings were mostly 1.6 to 3 times too large."}, "notes": ["The gradients are for atoms at rest. Vzz is the tensor's principal value of largest size. A coupling is the size of eQVzz/h, for the isotope's tabulated quadrupole moment Q (Stone, IAEA, INDC(NDS)-0833, 2021). A site's number counts its element's sites in the structure's order.", "Spin–orbit coupling is left out, which can move the gradients at and beside In. In our tests it moved some heavy elements' by next to nothing, and Bi's in Bi₂Se₃ by over half.", "The gradients are those of the magnetic state, whose order, uneven filling of the orbitals or slight distortion can give a site a gradient or an asymmetry that the structure's symmetry forbids. Where it makes a site's atoms differ, the largest is given. An NQR line leaves out the hyperfine field of that order, which would split it."], "caution": "Some of these results are doubtful; see the notes after them.", "values": {"sites": {"La1": {"Vzz_1e21_V_per_m2": 2.65, "asymmetry": 0.0, "isotope": "139La", "quadrupole_coupling_size_MHz": 13.2, "highest_NQR_line_MHz": 2.83}, "La2": {"Vzz_1e21_V_per_m2": -3.3, "asymmetry": 0.0, "isotope": "139La", "quadrupole_coupling_size_MHz": 16.4, "highest_NQR_line_MHz": 3.52}, "Zn": {"Vzz_1e21_V_per_m2": 0.55, "asymmetry": 0.0, "isotope": "67Zn", "quadrupole_coupling_size_MHz": 1.61, "highest_NQR_line_MHz": 0.483}, "In": {"Vzz_1e21_V_per_m2": -8.78, "asymmetry": 0.0, "Vzz_axis": "along c", "isotope": "115In", "quadrupole_coupling_size_MHz": 164, "highest_NQR_line_MHz": 27.3}}}, "structure": {"cell": {"a": 3.771, "c": 11.781}, "sites": [["La", "1a", 0, 0, 0], ["La", "2g", 0, 0, 0.3149], ["Zn", "2h", 0.5, 0.5, 0.1542], ["In", "1d", 0.5, 0.5, 0.5]], "relaxed_in": "r²SCAN", "starting_structure": "a calculated one from the Alexandria database"}, "ground_state": {"method": "r²SCAN", "program": "dft", "energy_above_hull_meV_per_atom": 21, "magnetic_order": "ferromagnetic", "kind_of_order_is_decided_in_this_method": false}, "notes_on_the_results": {"notes": ["By Löwdin's projections, In's p orbital along the axis of Vzz holds 0.84 electrons, and the two across it 0.68 each on average. These counts move charge from anions to cations, so they compare only between sites with like neighbours, and to about 0.03 electron. In our tests an imbalance of under 0.2 electron followed the gradient poorly.", "At La1, La2 and Zn, a coarser mesh of k-points may change the gradient by up to a quarter, or by 0.04 × 10²¹ V/m² where it is small.", "The remaining notes are on the crystal's structure and ground state.", "The magnetic order is undecided, since the lowest states are too close to rank with confidence. DFT often gives a metal weak moments that the real one lacks, so this one's may not be real."]}, "run_times": {"this_property": ["r²SCAN single point with electric field gradients, 2 runs (6 atoms, spin-polarised): 35 s (1,152 k-points) and 52 s (2,250 k-points) on 16 vCPUs (AMD EPYC).", "r²SCAN single point (6 atoms, 486 k-points, spin-polarised): 48 s on 4 vCPUs (AMD EPYC).", "Together these used 26 vCPU-minutes."]}}